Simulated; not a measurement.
{"formula": "Y2RhCu", "space_group": "Amm2", "property": "plasma frequency and Fermi velocity", "method": {"name": "r²SCAN", "program": "The DFT code and BoltzTraP2 26.3.1", "known_error": "In our tests on 28 metals, its plasma frequencies missed the measured ones by 13% in the median and were mostly too high, most of all in the magnets Fe and FeSn, at 1.7 and 2.6 times the measured."}, "notes": ["BoltzTraP2 interpolated the bands from 396 irreducible k-points. The sums over the Fermi surface are at 300 K, without spin–orbit coupling. The plasma frequency is Drude's, unscreened. All electrons are taken to have one mean free path λ, which isn't calculated. Correlations that make electrons heavier are left out."], "caution": "The crystal's structure or ground state is in some doubt; see the notes after the results.", "values": {"plasma_frequency_eV": 4.22, "rms_fermi_velocity_1e5_m_per_s": 4.54, "resistivity_times_mean_free_path_1e-16_ohm_m2": 13.3, "lowest_plasma_frequency_eV": 3.42, "highest_plasma_frequency_eV": 4.86, "resistivity_times_mean_free_path_along_best_axis_1e-16_ohm_m2": 10.3, "resistivity_times_mean_free_path_along_worst_axis_1e-16_ohm_m2": 20.5}, "structure": {"cell": {"a": 4.304, "b": 3.82, "c": 10.386}, "sites": [["Y", "2a", 0, 0, 0], ["Y", "2b", 0.5, 0, 0.2781], ["Rh", "2a", 0, 0, 0.7189], ["Cu", "2b", 0.5, 0, 0.5668]], "relaxed_in": "r²SCAN", "starting_structure": "a calculated one from the Alexandria database"}, "ground_state": {"method": "r²SCAN", "program": "dft", "energy_above_hull_meV_per_atom": 15, "magnetic_order": "none"}, "notes_on_the_results": {"notes": ["The plasma frequency is 4.86 eV along a, 4.26 along b and 3.42 along c, with a root mean square of 4.22. On their own k-mesh, these sums have 0.71 states per eV and atom at the Fermi level.", "The resistivity times λ is 10.3 × 10⁻¹⁶ Ω m² along a, 12.4 along b and 20.5 along c, with a harmonic mean of 13.3.", "The remaining notes are on the crystal's structure and ground state.", "The crystal lies 15 meV per atom above another structure of this formula, one from OQMD in space group P2_1/m."]}, "run_times": {"this_property": ["r²SCAN single point with band energies, 3 runs (4 atoms, 480 k-points): from 12 s (bands at 150 k-points) to 32 s (bands at 320 k-points) on 4 vCPUs (AMD EPYC), summing to 68 s.", "BoltzTraP2, band interpolation and Boltzmann transport, 2 runs (4 atoms, 3 bands): 4 s (150 irreducible k-points) and 4 s (396 irreducible k-points) on 4 vCPUs (AMD EPYC).", "Together these used 5.1 vCPU-minutes."]}}